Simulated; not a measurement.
{"formula": "MgGaCrO4", "space_group": "P4_122", "property": "effective masses", "method": {"name": "r²SCAN+U without spin–orbit coupling or phonons, as the bare bands' conductivity masses, averaged over each edge's carriers at 300 K", "program": "The DFT code and BoltzTraP2 26.3.1"}, "notes": ["A carrier's mass is the harmonic mean over directions.", "The distance to the next band is the least at one k-point, among the states within 0.1 eV of the edge.", "The moments are held in their order, which a real crystal may have lost at 300 K. Another order, even of nearly the same energy, can halve or double a heavy mass.", "These masses can depend strongly on the U, and with the same U two codes differed by a quarter in one of our tests. Real carriers in such a crystal may hop as small polarons, which are left out.", "The remaining notes are on the crystal's structure and ground state.", "In our tests on oxides, the gap in r²SCAN with a U missed measured ones by 0.5 eV on average, and was about as often too wide as too narrow.", "r²SCAN+U can choose the wrong magnetic order, or give one to a crystal that really has none."], "caution": "Some of these results are doubtful; see the notes after them.", "values": {"electron_mass_mₑ": 0.67, "electron_masses_by_direction_mₑ": {"in the ab plane": 0.65, "along c": 0.73}, "electron_density_of_states_mass_mₑ": 0.61, "effective_density_of_conduction_states_at_300_K_per_cm3": 1.2e+19, "distance_to_the_next_conduction_band_of_its_spin_eV": 0.05, "hole_mass_mₑ": 14, "hole_masses_by_direction_mₑ": {"in the ab plane": 12, "along c": 21}, "hole_density_of_states_mass_mₑ": 22, "effective_density_of_valence_states_at_300_K_per_cm3": 2.6e+21, "distance_to_the_next_valence_band_of_its_spin_eV": 0.0}, "structure": {"cell": {"a": 5.855, "c": 8.26}, "sites": [["Mg", "4a", 0, 0.2472, 0], ["Ga", "4c", 0.2501, 0.2501, 0.375], ["Cr", "4b", 0.5, 0.2489, 0], ["O", "8d", 0.0127, 0.2578, 0.7511], ["O", "8d", 0.2566, 0.4898, 0.9912]], "relaxed_in": "r²SCAN+U (U = 1 eV on Cr)", "starting_structure": "a calculated one from the Open Quantum Materials Database"}, "ground_state": {"method": "r²SCAN+U", "program": "dft", "energy_above_hull_meV_per_atom": 0, "magnetic_order": "antiferromagnetic"}, "notes_on_the_results": {"notes": ["The magnetic cell is twice as large as the crystal's primitive cell. That folds the bands, so the next band can be the same one, brought from another wavevector."], "on_the_method": {"known_error": "We have no test on magnets or on bands as narrow as its holes', whose masses depend strongly on the functional and the U, and whose real carriers often hop as small polarons."}}, "run_times": {"this_property": ["r²SCAN+U single point with band energies, 8 runs (56 atoms, 96 k-points, spin-polarised): from 40 s (bands at 1 k-point) to 5.3 min (bands at 160 k-points) on 16 vCPUs (AMD EPYC), summing to 28 min.", "BoltzTraP2, band interpolation and Boltzmann transport (56 atoms, 40 bands, 138 irreducible k-points): 9 s on 4 vCPUs (AMD EPYC).", "Together these used 7.5 vCPU-hours."]}}